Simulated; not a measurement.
{"formula": "NaCr(SO4)2", "space_group": "P-3", "property": "effective masses", "method": {"name": "r²SCAN+U without spin–orbit coupling or phonons, as the bare bands' conductivity masses, averaged over each edge's carriers at 300 K", "program": "The DFT code and BoltzTraP2 26.3.1"}, "notes": ["A carrier's mass is the harmonic mean over directions.", "The distance to the next band is the least at one k-point, among the states within 0.1 eV of the edge.", "A density-of-states mass is that of one band with both spins which would hold as many carriers.", "The moments are held in their order, which a real crystal may have lost at 300 K. Another order, even of nearly the same energy, can halve or double a heavy mass.", "Values are capped at 50 mₑ. A heavier mass is only rough, and the interpolation's noise can make it far too light.", "These masses can depend strongly on the U, and with the same U two codes differed by a quarter in one of our tests. Real carriers in such a crystal may hop as small polarons, which are left out.", "Coordinates of k are in the reciprocal axes of the conventional cell.", "The remaining notes are on the crystal's structure and ground state.", "In our tests on oxides, the gap in r²SCAN with a U missed measured ones by 0.5 eV on average, and was about as often too wide as too narrow.", "r²SCAN+U can choose the wrong magnetic order, or give one to a crystal that really has none."], "caution": "Some of these results are doubtful; see the notes after them.", "values": {"electron_mass_mₑ": 36, "electron_masses_by_direction_mₑ": {"in the ab plane": 30, "along c": "over 50"}, "electron_density_of_states_mass_mₑ": 25, "effective_density_of_conduction_states_at_300_K_per_cm3": 3.1e+21, "conduction_bottom_at": "near k = (0.17, 0.06, 0.37)", "distance_to_the_next_conduction_band_of_its_spin_eV": 0.0, "distance_to_the_conduction_bottom_of_the_other_spin_eV": 0.76, "hole_mass_mₑ": 9.5, "hole_masses_by_direction_mₑ": {"in the ab plane": 9.6, "along c": 9.5}, "hole_density_of_states_mass_mₑ": 9.5, "effective_density_of_valence_states_at_300_K_per_cm3": 7.3e+20, "valence_top_at": "near k = (0.67, −0.33, 0.42)", "distance_to_the_next_valence_band_of_its_spin_eV": 0.15, "distance_to_the_valence_top_of_the_other_spin_eV": 0.67}, "structure": {"cell": {"a": 4.733, "c": 7.417}, "sites": [["Na", "1a", 0, 0, 0], ["Cr", "1b", 0, 0, 0.5], ["S", "2d", "1/3", "2/3", 0.27], ["O", "2d", "1/3", "2/3", 0.0751], ["O", "6g", 0.0564, 0.3545, 0.3379]], "relaxed_in": "r²SCAN+U (U = 1 eV on Cr)", "starting_structure": "a calculated one from the Alexandria database"}, "ground_state": {"method": "r²SCAN+U", "program": "dft", "energy_above_hull_meV_per_atom": 23, "magnetic_order": "ferromagnetic", "kind_of_order_is_decided_in_this_method": false}, "notes_on_the_results": {"notes": ["Electrons, whose edge lies at a point near k = (0.17, 0.06, 0.37): 30.3 mₑ in the ab plane and 60 along c, with a harmonic mean of 36.2. Their density-of-states mass, that of one band with both spins which would hold as many carriers as all their valleys do, is 24.7 mₑ. At the edge's own wavevector, the next band of its spin lies 0.04 eV higher. Among the states within 0.1 eV of the edge, that vertical distance falls to zero. The other spin's edge lies about 0.76 eV higher.", "The remaining notes are on the crystal's structure and ground state.", "The crystal lies 23 meV per atom above another structure of this formula, one from the Materials Project in space group C2/m.", "The magnetic order is undecided, since the lowest states are too close to rank with confidence."], "on_the_method": {"known_error": "We have no test on magnets or on bands as narrow as its electrons' and holes', whose masses depend strongly on the functional and the U, and whose real carriers often hop as small polarons."}}, "run_times": {"this_property": ["r²SCAN+U single point with band energies, 5 runs (12 atoms, 8×8×8 k-mesh, spin-polarised): from 12 s (bands at 2 k-points) to 28 s (bands at 320 k-points) on 16 vCPUs (Intel Xeon), summing to 1.7 min.", "BoltzTraP2, band interpolation and Boltzmann transport (12 atoms, 5 bands, 331 irreducible k-points): 4 s on 4 vCPUs (AMD EPYC).", "Together these used 28 vCPU-minutes."]}}